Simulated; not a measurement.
{"formula": "CdZnO2", "space_group": "Pna2_1", "property": "lattice thermal conductivity", "of": {"temperature_K": 600}, "method": {"name": "the phonons' Boltzmann equation with three-phonon, four-phonon and isotope scattering, and wave-like tunnelling between branches, on forces from r²SCAN", "program": "The DFT code, phono3py 4.13 and FourPhonon 1.3, with our own scripts for the force constants", "known_error": "In our tests near 300 K, some in PBEsol, crystals that were too anharmonic for this method or had imaginary modes came out at 0.3 to 4 times the measured value."}, "notes": ["Cd and Zn are ordered here on sites with like surroundings, over which a real sample may mix them at random. The conductivity is the ordered model's. Scattering by disorder is left out, so the disordered alloy's may be several times lower, above all where it mixes unlike masses.", "Wavevectors q are in the reciprocal axes of the conventional cell.", "The remaining notes are on the crystal's structure and ground state.", "The gap of an oxide of Zn, Cd, In or tetravalent Sn in r²SCAN is often half the real one."], "caution": "Some of these results are doubtful; see the notes after them.", "values": {"conductivity_W_per_m_K": null}, "structure": {"cell": {"a": 5.896, "b": 6.891, "c": 5.452}, "sites": [["Cd", "4a", 0.0898, 0.1229, 0], ["Zn", "4a", 0.0765, 0.6266, 0.0028], ["O", "4a", 0.0614, 0.6076, 0.3634], ["O", "4a", 0.1004, 0.1423, 0.4069]], "relaxed_in": "r²SCAN", "starting_structure": "a calculated one from the Alexandria database"}, "ground_state": {"method": "r²SCAN", "program": "dft", "energy_above_hull_meV_per_atom": 41, "magnetic_order": "none"}, "notes_on_the_results": {"notes": ["The conductivity isn't settled, since in displacements as large as thermal motion's at 600 K the cubic forces are 33.5% of the harmonic ones, and we trust force constants of the lattice at rest only up to 30%. Its phonons' widths are on average 3.0% of their frequencies. The fitted force constants give no imaginary phonon.", "The solution itself came to 3.86 W/(m K), as a mean over directions. That and the figures below may be far off, and count as no values. In our tests, crystals that were too anharmonic mostly came out at 0.4 to 0.9 times their measured conductivities, but CuI at 4 times. The force constants were fitted to the forces in 86 randomly displaced supercells, with Born charges found by perturbation theory with r²SCAN.", "By direction, the solution came to 3.49 W/(m K) along a, 3.68 along b and 4.42 along c.", "The heat capacity is 2.84 MJ/(m³ K). In displacements as large as classical thermal motion's, the cubic forces are 34% of the harmonic ones. The strongest bonds set that figure, which says little of a loosely held atom. Over all the modes, most of which carry little heat, the phonons' widths are on average 3.0% of their frequencies. Four-phonon collisions make 20% of the scattering of those that carry the heat.", "Half of the heat is carried by phonons below 52 cm⁻¹, and nine tenths below 154, in a spectrum that reaches 541 and whose widest gap runs from 229 to 334. Half is carried by free paths of over 20 nm, in modes that hold 1.2% of the heat capacity. Half is carried by phonons that are faster than 2.0 km/s, and half by those that live longer than 8.8 ps. These medians follow whichever modes still carry the heat, so more scattering can raise them.", "By frequency, 34% of the heat is carried below 40 cm⁻¹, and from there, in steps of 20 cm⁻¹, the shares are 25, 12, 9, 4, 4, 4 and 4%, with 5% above 180. By branch, counted from the lowest at each wavevector, the first 6 carry 16, 20, 26, 3, 2 and 3%, and the other 42 together 31%.", "These are the 8 modes with the largest shares of the heat on this mesh of 441 wavevectors, each with its number of equivalent wavevectors, its frequency, speed and lifetime, and their joint share: branch 3 at q = (0, 0, 1/9), ×2, 37 cm⁻¹, 5.3 km/s, 43 ps, 5.0%; branch 3 at q = (0, 1/7, 1/9), ×4, 48 cm⁻¹, 4.8 km/s, 19 ps, 3.2%; branch 3 at q = (0, 1/7, 0), ×2, 35 cm⁻¹, 4.9 km/s, 30 ps, 3.0%; branch 3 at q = (1/7, 0, 0), ×2, 40 cm⁻¹, 4.8 km/s, 24 ps, 2.8%; branch 3 at q = (1/7, 1/7, 0), ×4, 53 cm⁻¹, 4.6 km/s, 15 ps, 2.5%; branch 3 at q = (1/7, 0, 1/9), ×4, 52 cm⁻¹, 4.7 km/s, 14 ps, 2.4%; branch 2 at q = (0, 1/7, 1/9), ×4, 21 cm⁻¹, 3.1 km/s, 29 ps, 2.0%; branch 3 at q = (1/7, 1/7, 1/9), ×8, 63 cm⁻¹, 4.2 km/s, 8.1 ps, 1.9%. The modes nearest Γ also stand for the longer waves that the mesh misses, so their shares, and those of the lowest frequencies, depend on the mesh. The four-phonon rates are sampled at random, so the lifetime and share of a mode that is scattered mostly that way can be far off.", "It would be 27% higher without four-phonon scattering, 2% higher with one isotope of each element, and 2% lower by relaxation times, which treat every collision as resisting the flow. Tunnelling between modes gives 8% of it, or 0.29 W/(m K), which is left out of the shares of the heat above. Our own correction for the longest sound waves, which phono3py's mesh samples poorly, gives 13% of the conductivity. In grains of 100 nm, whose walls scatter every phonon, it is 2.91 W/(m K), or 75% as much. Of the heat in those grains, tunnelling aside, half is carried below 63 cm⁻¹ and nine tenths below 165, and the lowest three branches carry 50%. With the bulk crystal's tunnelling, the conductivity within such a grain is 2.68 W/(m K) along a, 2.78 along b and 3.26 along c. Tunnelling isn't calculated again for the mean values without four-phonon scattering, with one isotope of each element and in grains, but is held at 0.29 W/(m K).", "By the fitted force constants, the lowest optical mode at Γ is 61 cm⁻¹, moving the atoms mostly along b, with 65% of its kinetic energy on Cd, 24% on Zn and 11% on O; and the lowest mode of the waves that double the cell, at q = (1/2, 0, 0), is 43 cm⁻¹, moving the atoms mostly along b, with 71% of its kinetic energy on Cd, 17% on Zn and 12% on O.", "A separate calculation of its harmonic spectrum, by frozen waves, found no imaginary mode at its own wavevectors.", "The remaining notes are on the crystal's structure and ground state.", "Learned potentials relaxed some other structures of this formula and put them higher, and DFT didn't calculate them, so one may still be lower."]}, "run_times": {"this_property": ["Drawing of randomly displaced supercells: 2 s on 4 vCPUs (Intel Xeon).", "r²SCAN single point, 90 runs: from 21 s (48 atoms, 3×3×3 k-mesh) to 2.4 min (48 atoms, 80 k-points) on 16 vCPUs, summing to 70 min.", "r²SCAN DFPT permittivity and Born charges with their ground state (16 atoms, 160 k-points, further k-points of its own for the field's response): 3.2 min on 16 vCPUs (AMD EPYC).", "phono3py and FourPhonon, phonon Boltzmann transport with three-phonon scattering and randomly sampled four-phonon processes, after a fit of force constants to given forces (16 atoms, 441 three-phonon q-points): 3.5 min on 16 vCPUs (AMD EPYC).", "Together these used 21 vCPU-hours."]}}